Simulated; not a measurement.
{"material": "amorphous Si₂₃Se₇₇", "family": "selector and phase-change alloys", "design": {"base": "Se", "second": "Si", "second_percent": 23, "third": null, "third_percent": 0, "fourth": null, "fourth_percent": 0}, "nominal_atomic_percent": {"Se": 77.0, "Si": 23.0}, "method": "One cell of this glass, which learned potentials quenched from the melt and DFT then relaxed. One cell's values scatter about the glass's. The melts were cooled under a load, which was chosen to bring six trial glasses near their measured densities. So fast a quench leaves more disorder than a real glass has, and the composition may really crystallise or unmix. VASP then calculated the cells in r²SCAN+rVV10 at one k-point, without spin. A cell counts as relaxed if no force is over 0.15 eV/Å. A learned potential proposes how the ions follow a strain or a field, and directions in which it slides are pinned. That can leave one cell's modulus a fifth too high. The moduli are Voigt's averages, an upper bound. Neighbours are counted within 0.4 Å of the sum of their covalent radii but not across four-membered rings, and their means are over the atoms. The mean bond length averages each kind of bond's median. The formation energy is from the elements' crystals and molecules, whose runs had their own cutoff and k-meshes, with no correction. The electrons' responses are plain r²SCAN's. The spectrum is of independent electrons on a finer mesh, with the empty bands raised by HSE06's shift. Tauc's line is fitted where α is 100,000 to 400,000 per cm. The index is at 1550 nm, from that spectrum alone. The index leaves out the defects' absorption, below the Tauc gap or under 0.25 eV in r²SCAN. A nearly gapless cell's index can be a fifth from the others'.", "check_against_measurements": {"summary": "Against measurements on chalcogenide films and glasses, this method's mean error, and its root-mean-square error in a change, were: density 3% low and 4% (32 cases, and 1 with no value); Young's modulus 14% low and 20% (32 cases); index 7% high and 11% (18 cases); dielectric constant κ 4% high and 24% (8 cases, and 2 with no value); Tauc gap 22% low and 29% (27 cases). Over amorphous materials of all sorts, they were 1% high and 2% for 50 bond lengths, and 1% high and 13% for 53 coordination numbers. Between like materials the Tauc gap did no better than predicting no change. There were too few cases to judge dielectric constant κ. No formation energy or thermal conductivity was compared.", "properties": {"density": {"bar": "met", "least_change_taken_as_resolved": "10%"}, "Young's modulus": {"bar": "missed, with an error in a change of 20%, against a bar of 13% and 44% for predicting no change", "least_change_taken_as_resolved": "22%"}, "refractive index": {"bar": "missed, with an error in a change of 11%, against a bar of 3.5% and 22% for predicting no change", "least_change_taken_as_resolved": "13%"}, "mean bond length": {"bar": "missed, with an error in a change of 2.7% among films, against a bar of 2% and 22% for predicting no change", "least_change_taken_as_resolved": "4%"}, "mean coordination number": {"bar": "missed, with an error in a change of 13% (15% among films), against a bar of 10% and 69% for predicting no change", "least_change_taken_as_resolved": "17%"}}, "failed": {"Tauc gap, between like materials": "an error in a change of 29%, against a bar of 9% and 24% for predicting no change"}}, "atoms_in_the_cell": {"Se": 77, "Si": 23}, "density_g_per_cm3": 3.483, "youngs_modulus_gpa": 5.504, "mean_coordination": 2.46, "mean_bond_length_angstrom": 2.304, "formation_energy_ev_per_atom": -0.257, "bulk_modulus_gpa": 7.067, "shear_modulus_gpa": 2.008, "failures": [], "structure_from_the_learned_potential": {"cubic_cell_side_angstrom": 14.565, "positions_angstrom": {"Se": [[9.268, 8.543, 2.845], [3.487, 1.746, 1.654], [0.071, 0.539, 1.601], [7.004, 10.111, 9.692], [3.658, 0.513, 5.248], [1.469, 12.218, 4.609], [12.416, 7.108, 1.165], [3.831, 10.454, 1.989], [9.811, 7.241, 5.134], [12.259, 3.506, 2.836], [5.357, 6.193, 5.127], [11.011, 13.272, 2.696], [13.667, 8.069, 8.173], [5.372, 3.5, 13.486], [10.504, 2.214, 3.76], [0.789, 3.99, 0.15], [11.112, 10.53, 9.511], [4.078, 8.153, 4.816], [12.274, 3.54, 6.886], [4.544, 1.628, 8.804], [12.611, 13.581, 10.474], [3.965, 6.524, 12.742], [3.799, 5.25, 1.901], [13.664, 0.635, 4.918], [1.263, 2.739, 7.736], [13.242, 11.747, 7.048], [0.577, 9.079, 2.214], [8.077, 4.45, 11.603], [2.27, 3.986, 10.975], [8.741, 3.716, 7.942], [0.802, 7.073, 3.419], [5.865, 13.618, 11.09], [2.737, 4.242, 6.709], [1.888, 7.662, 5.421], [8.601, 3.441, 0.915], [2.655, 7.458, 9.242], [6.828, 13.901, 7.284], [6.987, 12.153, 12.577], [12.464, 9.524, 4.069], [6.097, 9.067, 14.152], [3.79, 10.295, 11.809], [0.29, 7.103, 11.776], [0.573, 10.641, 6.064], [9.335, 8.483, 6.898], [9.366, 7.542, 13.466], [14.132, 12.552, 13.461], [5.044, 11.658, 4.794], [10.558, 0.436, 6.968], [13.4, 1.705, 12.813], [9.045, 5.53, 2.054], [5.531, 5.247, 8.89], [6.832, 2.966, 2.367], [6.58, 6.454, 7.081], [6.625, 1.452, 13.727], [1.683, 0.125, 11.16], [4.151, 12.265, 0.516], [11.802, 10.378, 0.467], [10.929, 2.311, 10.28], [1.074, 3.542, 3.851], [0.39, 3.939, 9.509], [2.423, 0.721, 13.371], [3.235, 12.742, 8.006], [0.434, 10.565, 10.194], [3.648, 10.429, 8.076], [2.439, 8.993, 0.808], [7.381, 14.382, 3.569], [10.475, 13.452, 13.479], [8.688, 11.497, 5.124], [11.161, 4.493, 13.704], [8.279, 11.573, 1.289], [6.119, 2.897, 5.911], [7.193, 0.921, 11.562], [11.483, 10.194, 11.828], [5.924, 10.081, 7.639], [6.668, 7.957, 10.592], [10.841, 6.103, 10.224], [12.229, 7.338, 4.846]], "Si": [[11.792, 1.74, 5.569], [4.961, 3.43, 1.141], [9.87, 5.714, 12.246], [5.316, 0.945, 6.774], [0.552, 1.774, 14.263], [2.202, 3.628, 1.902], [0.621, 8.314, 9.863], [3.354, 12.889, 5.744], [2.328, 6.258, 11.153], [9.617, 4.176, 9.966], [5.086, 8.454, 12.177], [10.632, 2.442, 8.039], [13.252, 10.255, 8.753], [14.177, 14.292, 11.971], [8.871, 12.701, 3.192], [5.203, 11.045, 13.458], [12.144, 12.342, 12.345], [6.909, 12.91, 5.248], [4.73, 3.566, 7.62], [10.422, 12.164, 0.789], [11.392, 8.885, 2.162], [10.46, 6.233, 0.435], [14.019, 2.062, 3.17]]}}, "structure_relaxed_by_dft": {"cubic_cell_side_angstrom": 14.747, "positions_angstrom": {"Se": [[9.344, 8.575, 3.035], [3.615, 1.789, 1.528], [0.316, 0.464, 1.646], [7.173, 10.187, 9.85], [3.704, 0.456, 5.241], [1.53, 12.315, 4.637], [12.528, 7.129, 1.351], [3.913, 10.2, 1.891], [9.841, 7.366, 5.255], [12.572, 3.412, 2.601], [5.35, 6.262, 5.285], [11.07, 13.299, 2.714], [14.043, 8.151, 8.373], [5.525, 3.686, 13.579], [10.759, 2.146, 3.437], [0.786, 3.951, 0.166], [11.421, 10.593, 9.62], [4.119, 8.251, 4.922], [12.333, 3.818, 6.453], [4.357, 1.616, 8.831], [12.684, 13.666, 10.74], [4.156, 6.708, 12.999], [3.84, 5.292, 1.865], [13.842, 0.697, 4.947], [1.129, 2.968, 8.052], [13.545, 11.82, 7.179], [0.484, 9.168, 2.329], [8.401, 4.405, 11.677], [2.424, 4.15, 11.247], [8.959, 4.053, 7.975], [0.791, 7.163, 3.527], [5.575, 13.948, 11.297], [2.608, 4.391, 6.913], [1.916, 7.781, 5.501], [8.717, 3.495, 0.812], [2.848, 7.621, 9.477], [6.838, 14.173, 7.351], [6.882, 12.598, 12.761], [12.533, 9.677, 4.189], [6.444, 9.32, 14.175], [3.877, 10.419, 12.04], [0.486, 7.274, 12.022], [0.645, 10.706, 6.075], [9.148, 8.582, 6.962], [9.491, 7.527, 13.707], [14.215, 12.595, 13.731], [5.115, 11.789, 4.891], [10.62, 0.725, 6.845], [13.5, 1.577, 13.156], [9.237, 5.462, 2.108], [5.49, 5.247, 9.052], [6.92, 2.906, 2.206], [6.544, 6.477, 7.268], [6.759, 1.612, 13.758], [1.53, 0.035, 11.343], [4.237, 12.204, 0.696], [11.731, 10.315, 0.503], [11.415, 2.614, 10.028], [1.198, 3.483, 3.86], [0.455, 4.184, 9.899], [2.416, 0.685, 13.479], [3.218, 12.89, 8.06], [0.537, 10.702, 10.397], [3.744, 10.595, 8.227], [2.207, 9.077, 0.755], [7.438, 14.541, 3.613], [10.486, 13.341, 13.65], [8.733, 11.723, 5.258], [11.406, 4.565, 13.886], [8.266, 11.67, 1.393], [6.026, 2.974, 6.038], [7.004, 1.05, 11.529], [11.699, 10.177, 11.917], [6.022, 10.28, 7.819], [6.685, 8.028, 10.663], [11.044, 6.328, 10.439], [12.339, 7.549, 5.07]], "Si": [[11.92, 1.859, 5.356], [5.051, 3.517, 1.039], [10.083, 5.765, 12.426], [5.26, 0.98, 6.836], [0.583, 1.717, 14.47], [2.278, 3.625, 1.875], [0.795, 8.451, 10.081], [3.398, 13.016, 5.796], [2.527, 6.427, 11.399], [9.924, 4.366, 9.996], [5.25, 8.625, 12.349], [10.843, 2.77, 7.837], [13.595, 10.351, 8.902], [14.251, 14.353, 12.257], [8.911, 12.832, 3.267], [5.297, 11.225, 13.66], [12.258, 12.339, 12.556], [6.931, 13.122, 5.339], [4.612, 3.611, 7.743], [10.423, 12.149, 0.843], [11.481, 8.921, 2.304], [10.625, 6.233, 0.488], [14.325, 2.014, 3.145]]}}, "run_times": ["melt and quench on a learned NEP in LAMMPS, and an anneal on PET-MAD-S 1.6, 6 runs (100 atoms): 807 to 1,463 s each on 4 vCPUs (AMD EPYC, Intel Xeon).", "r²SCAN+rVV10 relaxation in VASP, 6 runs (100 atoms): 334 to 3,204 s each on 16 vCPUs (AMD EPYC, Intel Xeon).", "r²SCAN response to a field in VASP, 3 runs (100 atoms): 974 to 1,850 s each on 16 vCPUs (AMD EPYC, Intel Xeon).", "r²SCAN+rVV10 force constants in VASP, 3 runs (100 atoms): 465 to 1,507 s each on 16 vCPUs (AMD EPYC, Intel Xeon).", "r²SCAN+rVV10 elastic constants in VASP, 6 runs (100 atoms): 749 to 1,582 s each on 16 vCPUs (AMD EPYC, Intel Xeon).", "HSE06 levels in VASP, 4 runs (100 atoms): 187 to 1,232 s each on 16 vCPUs (AMD EPYC, Intel Xeon).", "r²SCAN optical spectrum in VASP, 4 runs (100 atoms): 651 to 843 s each on 16 vCPUs (AMD EPYC, Intel Xeon).", "r²SCAN response to a field in VASP, with no result: 358 s on 16 vCPUs (Intel Xeon)."]}